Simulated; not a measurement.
{"formula": "Cs3Ru2OCl10", "space_group": "I4/mmm", "property": "a calculation that gave no result", "of": {"calculation": "magnetocrystalline anisotropy", "settings": {"functional": "r2SCAN", "self-consistent": false}}, "method": {"name": "magnetocrystalline anisotropy, for the crystal as relaxed in r²SCAN+rVV10", "program": "dft"}, "notes": ["The remaining notes are on the crystal's structure and ground state.", "Without a U, r²SCAN+rVV10 can turn an insulating oxide or halide with moments into a metal.", "r²SCAN+rVV10 can give a metal moments that are too large, or that the real one lacks, and can choose the wrong order."], "caution": "The crystal's structure or ground state is in some doubt; see the notes after the results.", "structure": {"cell": {"a": 7.335, "c": 17.205}, "sites": [["Cs", "2a", 0, 0, 0], ["Cs", "4d", 0, 0.5, 0.25], ["Ru", "4e", 0, 0, 0.3948], ["O", "2b", 0, 0, 0.5], ["Cl", "4e", 0, 0, 0.2581], ["Cl", "16m", 0.2256, 0.2256, 0.3893]], "relaxed_in": "r²SCAN+rVV10", "starting_structure": "a calculated one, made by putting other elements into a structure from the Materials Project or the Crystallography Open Database and relaxing it with the learned potential PET-OMat"}, "ground_state": {"method": "r²SCAN+rVV10", "program": "dft", "energy_above_hull_meV_per_atom": 17, "magnetic_order": "antiferromagnetic"}, "notes_on_the_results": {"notes": ["The anisotropy is not settled, since the spins' response to spin–orbit coupling could not be solved.", "The remaining notes are on the crystal's structure and ground state.", "The Ru ions lie on a symmetry axis and, by a rough count from the net moment, may have their d level partly filled. Uniform strains that split it led to no clearly lower state, but no run started from a Jahn–Teller distortion that alternates from ion to ion. So r²SCAN+rVV10 could have missed a gap that needs such a distortion, or an order of the orbitals or charges.", "The ground state's Fermi level lies about 0.2 eV above a gap of about 0.7 eV, with 1 electron between them for every 16 atoms, and about 0.1 eV below a gap of about 0.6 eV, with 1 hole between them for every 16 atoms.", "The ground state leaves out spin–orbit coupling, which is strong on Ru, and can change or remove the moments, and with them the order and any gap."]}, "run_times": {"this_calculation": ["r²SCAN single point with force-theorem magnetic anisotropy, stopped by an error (16 atoms, 75 k-points, spin-polarised): 83 s on 16 vCPUs (Intel Xeon)."]}}